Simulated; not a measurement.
{"formula": "Co2AlSi2", "space_group": "P-3m1", "property": "thermal expansion", "method": {"name": "the quasi-harmonic approximation to first order (Grüneisen's relation), by finite displacements in r²SCAN", "program": "The DFT code for the forces and stresses, with our own scripts for the phonons and their sums", "known_error": "In our test of r²SCAN on 24 metals, mostly elements, the mean coefficient near 300 K was typically 10% from the measured one, and nine in ten were within 27%, while along an axis r²SCAN and PBEsol differed by up to 7 × 10⁻⁶/K in seven metals, and by 17 in a layered one."}, "notes": ["The phonons are frozen waves at 2 special wavevectors, in supercells of up to 20 atoms, with the crystal pulled and pushed by up to 0.8%.", "The modes and the stiffness are kept as at 0 K, so above 300 K a real crystal's coefficient usually rises further than these do.", "The full quasi-harmonic approximation, which lets the crystal soften as it swells and here, as a simplification, takes each frequency as a straight line in the strain, is no surer than the first order.", "In our test, a finer set of wavevectors typically moved the Grüneisen parameter of a group of modes by under 0.1, but by up to 0.4, and its mean frequency by up to 6%.", "The listed modes are at the volume of 0 K, and their Grüneisen parameters are for pressure from all sides. A single mode's is less sure than a group's, above all at a low frequency.", "In a metal the axes are much less sure than their mean.", "Left out are defects, melting and other changes of phase, and any anharmonicity beyond the modes' shift with strain.", "A mean coefficient is over the directions, and at one temperature unless a range is named. The bulk moduli are Reuss's bound. Those at 0 and 300 K are the static lattice's at those temperatures' volumes, so they have only the softening that comes from swelling. The modes are grouped by frequency, and their Grüneisen parameters are weighted by heat capacity. Those, the thermal pressures and any compliances are at the volume of 0 K with zero-point motion, and the mean coefficient is the thermal pressure over three times the modulus there.", "Wavevectors q are in the reciprocal axes of the conventional cell.", "The remaining notes are on the crystal's structure and ground state.", "A real form can lie above another if it is made at high pressure or temperature. DFT can also misrank two forms, as r²SCAN puts rutile above anatase, and hcp Co above bcc.", "r²SCAN puts the magnetic metals Cr, Fe and Co too low in energy beside many of their compounds, so one that has been made can seem unstable, most of all where that element is among its competing phases."], "values": {"mean_linear_expansion_at_300_K_1e-6_per_K": 9.3, "expansion_by_axis_at_300_K_1e-6_per_K": {"a": 12.0, "b": 12.0, "c": 3.8}, "thermal_pressure_by_axis_at_300_K_MPa_per_K": {"a": 5.6, "b": 5.6, "c": 4.3}, "compliances_at_0_K_per_TPa": {"S11 + S12": 2.67, "S13": -0.68, "S33": 2.65}, "mean_linear_expansion_by_temperature_1e-6_per_K": {"100 K": 3.7, "200 K": 7.8, "300 K": 9.3, "400 K": 10.0, "500 K": 10.3, "700 K": 10.7, "1000 K": 10.9, "1300 K": 11.0}, "mean_linear_expansion_from_300_to_1000_K_1e-6_per_K": 10.5, "fully_quasi_harmonic_expansion_at_300_K_1e-6_per_K": 9.7, "electrons_part_of_expansion_1e-6_per_K": 0.1, "mean_gruneisen_parameter_at_300_K": 1.79, "mean_frequency_by_third_of_the_modes_cm-1": {"lowest": 178, "middle": 265, "highest": 399}, "gruneisen_parameter_by_third_of_the_modes": {"lowest": 1.7, "middle": 2.0, "highest": 1.7}, "part_of_mean_expansion_by_third_of_the_modes_1e-6_per_K": {"lowest": 3.2, "middle": 3.4, "highest": 2.5}, "thermal_pressure_at_300_K_MPa_per_K": 5.3, "zero_point_swelling_percent_of_volume": 0.65, "volume_at_300_K_Å3_per_atom": 12.17, "density_at_300_K_g_per_cm3": 5.49, "static_bulk_modulus_GPa": 194, "bulk_modulus_at_0_K_GPa": 189, "bulk_modulus_at_300_K_GPa": 186, "heat_capacity_at_constant_pressure_at_300_K_J_per_K_mol_atoms": 21.8, "specific_heat_at_300_K_J_per_g_K": 0.542, "electrons_part_of_heat_capacity_J_per_K_mol_atoms": 0.2, "calculated_wavevectors": [{"at": "q = (0, 0, 1/4)", "percent_of_zone": 25.0, "modes_as_cm-1_and_gruneisen_parameter": [[69, 1.3], [69, 1.3], [150, 1.5], [206, 1.81], [206, 1.81], [247, 1.42], [251, 2.43], [251, 2.43], [292, 2.43], [292, 2.43], [299, 1.52], [414, 1.74], [414, 1.74], [424, 1.49], [432, 1.56]]}, {"at": "q = (1/2, 0, 1/4)", "percent_of_zone": 75.0, "modes_as_cm-1_and_gruneisen_parameter": [[165, 1.2], [178, 1.5], [192, 1.77], [200, 1.8], [218, 2.62], [222, 1.86], [256, 1.71], [274, 1.92], [286, 1.58], [286, 2.33], [312, 1.81], [389, 1.66], [420, 1.85], [430, 1.62], [447, 1.65]]}]}, "structure": {"cell": {"a": 3.894, "c": 4.583}, "sites": [["Co", "2d", "1/3", "2/3", 0.1618], ["Al", "1a", 0, 0, 0], ["Si", "2d", "1/3", "2/3", 0.6519]], "relaxed_in": "r²SCAN", "starting_structure": "a calculated one from the Materials Project"}, "ground_state": {"method": "r²SCAN", "program": "dft", "energy_above_hull_meV_per_atom": 31, "magnetic_order": "none"}, "notes_on_the_results": {"notes": ["The wavevectors were chosen by the learned potentials PET-OMAD and PET-MAD, which give 9.6 and 10.2 × 10⁻⁶/K for the mean coefficient at 300 K, on structures that the potentials relaxed and DFT didn't. In our tests such a set typically missed a denser one's mean coefficient by 1%, and one time in ten by 4%, and an axis by three times as much.", "No mode at these wavevectors has a negative Grüneisen parameter.", "In DFT the crystal has no imaginary mode at the wavevectors that were calculated for these numbers, near the volume that zero-point motion gives it. The electrons are smeared by 0.25 eV, which can hide an instability that comes from states near the Fermi level. The crystal is stable throughout the zone in the learned potentials PET-OMAD, PET-MAD and PET-OMat, on structures that the potentials relaxed and DFT didn't.", "A separate calculation of its harmonic spectrum, by frozen waves, found no imaginary mode at its own wavevectors.", "The remaining notes are on the crystal's structure and ground state.", "The crystal lies 31 meV per atom above another structure of this formula, one from our own calculations in space group P3m1."]}, "run_times": {"this_property": ["The learned potential PET-OMAD, relaxation, and quasi-harmonic phonons in supercells (5-atom unit cell): 61 s on 4 vCPUs (AMD EPYC).", "The learned potential PET-MAD, relaxation, and quasi-harmonic phonons in supercells (5-atom unit cell): 74 s on 4 vCPUs (AMD EPYC).", "The learned potential PET-OMat, relaxation, and quasi-harmonic phonons in supercells (5-atom unit cell): 56 s on 4 vCPUs (AMD EPYC).", "r²SCAN single point, 14 runs (5 atoms, 1,859 k-points): 15 to 19 s each on 4 vCPUs (AMD EPYC), summing to 3.9 min.", "r²SCAN single point, 32 runs (20 atoms): from 15 s to 30 s (both of those: 120 k-points) on 16 vCPUs, summing to 10 min.", "Together these used 3.2 vCPU-hours."]}}